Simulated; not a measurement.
{"formula": "RbHfF5", "space_group": "Cmce", "property": "point defect", "of": {"defect": "Ta on Hf's site"}, "method": {"name": "r²SCAN supercell at one k-point, searched from several starting structures in PBEsol, relaxed in VASP, given its energies by single points in our DFT code, corrected for its size, and set against HSE06's band edges", "program": "VASP 6.6.1 for the supercells' structures, with our DFT code for their energies, our DFT code for the band edges and the permittivity, our DFT code for the search for higher spins, and pydefect 0.10.1 for the correction", "known_error": "Twenty donors' levels were 0.15 eV from measured ones on average, but the seven deeper than 0.1 eV were 0.4 off and the worst 1.4; formation energies were 0.5 eV off for Schottky and Frenkel pairs, nearly all in halides, and a like calculation of neutral oxygen vacancies was 0.8 eV off. All those tests but the oxygen vacancies' had VASP's energies for the supercells, and not our DFT code's. For those energies the cells weren't relaxed again in our DFT code, which would usually change the energies only slightly. A capture's relaxation and emission peak are more sensitive to that."}, "notes": ["Charges from +1 to −1 were calculated, in a supercell of 84 atoms whose images lie 11.1 Å apart. There, at one mean-value k-point, away from Γ, VASP relaxed eleven defect structures with PBEsol, and then, with r²SCAN, the best at each charge that the defect held. A relaxation stops, often at its first step in the second functional, once it is predicted to gain under 4 meV more in the first or 8 meV in the second, and that gain is counted. One that runs out of steps may have up to 50 meV left. The size correction (after Kumagai and Oba) uses a static permittivity of 6.3 to 9.2 by axis.", "Where Ta has a partly filled d or f shell, its levels are less sure, since r²SCAN misplaces such a shell.", "Spin–orbit coupling is left out, though it is strong in the 5d shell of Ta, so any level or spin that involves that shell is less sure.", "The remaining notes are on the crystal's structure and ground state.", "The gap of a halide in r²SCAN is typically 25 to 35% too narrow, by our tests."], "caution": "Some of these results are doubtful; see the notes after them.", "structure": {"cell": {"a": 13.326, "b": 7.921, "c": 7.917}, "sites": [["Rb", "8d", 0.2033, 0, 0], ["Hf", "8f", 0, 0.1621, 0.3385], ["F", "8d", 0.4121, 0, 0], ["F", "8f", 0, 0.063, 0.7907], ["F", "8f", 0, 0.2096, 0.0643], ["F", "16g", 0.1443, 0.2142, 0.2895]], "relaxed_in": "r²SCAN", "starting_structure": "a measured one from the Crystallography Open Database"}, "values": {"host_band_gap_eV": 9.11, "stable_charges": [1, 0, -1], "transition_levels": [{"charges": "+1/0", "above_valence_band_eV": 6.46, "below_conduction_band_eV": 2.65}, {"charges": "0/-1", "above_valence_band_eV": 8.38, "below_conduction_band_eV": 0.73}], "formation_energy_with_fermi_level_at_valence_band_top_eV": {"+1": -5.45, "0": 1.01, "-1": 9.39}, "formation_energy_with_fermi_level_in_mid_gap_eV": -0.9, "growth_for_these_energies": {"favours_the_defect": "most", "chemical_potentials_from_elements_at_0_K_eV": {"Ta": 0.0, "Hf": -3.17}, "in_equilibrium_with": ["elemental Ta", "solid RbTaF₆ from OQMD", "solid Rb₂TaF₇ from the Materials Project"]}, "unpaired_electrons": {"+1": 0, "0": 1, "-1": 2}, "capture_of_a_carrier": {"charge_before": 0, "captures": "hole", "zero_phonon_line_eV": 6.46, "relaxation_energy_eV": 1.71, "mean_phonon_energy_meV": 57, "huang_rhys_factor": 29.8, "classical_barrier_to_nonradiative_capture_eV": 3.31, "emission_peak_if_radiative_eV": 4.75, "emission_width_at_300_K_eV": 0.82}}, "ground_state": {"method": "r²SCAN", "program": "our DFT code", "energy_above_hull_meV_per_atom": 0, "magnetic_order": "none"}, "notes_on_the_results": {"notes": ["Aligned by the mean electrostatic potential, HSE06's valence-band top lies 1.06 eV below r²SCAN's, and its conduction-band bottom 0.60 eV above r²SCAN's, whose gap is 7.46 eV with the supercell's settings. These values leave out spin–orbit coupling, which narrows the ground state's gap by 0.03 eV. Unless it is said below, a deep level stays put while those edges move, so its depth changes by that edge's shift.", "The formation energies and levels are from single points in our DFT code with r²SCAN, at the same k-point, on the structures that VASP relaxed: the perfect cell's and the defect's at charges of +1, 0 and −1. The elements' energies are our DFT code's too, as the chemical potentials are. The structures, the spins, the orbitals that decide which states count and the relaxation that follows a capture are VASP's. So are r²SCAN's own gap and band edges above, and the energy by which the perfect crystal traps a carrier, which therefore compares only roughly with the energies here.", "At a charge of +1, it has 8 F at 1.92 to 2.13 Å, where Hf had 8 F at 2.00 to 2.21 Å. At a charge of 0, with one unpaired electron and 90% of the atoms' spin on one Ta, it has 8 F at 2.01 to 2.17 Å, where Hf had 8 F at 2.00 to 2.21 Å. At a charge of −1, with two unpaired electrons and 90% of the atoms' spin on one Ta, it has 7 F at 2.04 to 2.45 Å, where Hf had 8 F at 2.00 to 2.21 Å (of which 1 F is now 2.55 Å away).", "Where a closed shell's last filled and first empty orbitals lay close in energy and were at least partly localised, our DFT code relaxed it in r²SCAN both without spin and as a triplet. For the charge of −1, where they lay 0.46 eV apart, the triplet was then relaxed in VASP too, and there it lies 0.36 eV lower than the closed shell, and so takes its place. No state with opposed spins and no net moment was sought.", "At a charge of 0 the defect can capture a hole from the valence-band top, which frees 6.46 eV. The atoms then move, by 5.2 amu^½ Å in mass-weighted distance, and give 1.71 eV to phonons, so the emission peaks at 4.75 eV. Of that relaxation, 0.58 eV is the correction for the cell's size, mostly for the ions' polarisation beyond it. The motion and its forces are only those within the cell. By the forces that set off that motion, the phonons' mean energy is 57 meV, and so the Huang–Rhys factor is 30. That makes the band 0.74 eV wide at half its height in the cold, and 0.82 eV at 300 K. The two states' parabolas cross 3.3 eV up, which is the classical barrier to capture without light. Any error in HSE06's gap passes into these energies. Stiff modes rule the phonons' mean energy, so the Huang–Rhys factor is a lower bound. This isn't the light of a transition within Ta's own d or f shells, which wasn't calculated. The hole is taken from its band's edge, though by this method it first traps itself in this crystal, by 2.23 eV, which would lower the zero-phonon line by as much. In our tests in GaN, this method's emission peaks were 0.15 to 0.9 eV too low.", "F₂ is taken as no richer than at 1000 K and 1 bar, and all else is at 0 K. With the Fermi level less than 5.45 eV above the valence-band top its energy is below zero, so it would form until it had pushed the Fermi level back.", "By this method, the last electron at a charge of −1 is bound hardly more deeply, if at all, than one that traps itself in the perfect crystal, which gains 1.10 eV with its self-interaction avoided. So it may belong or pass to the host, and that charge may not be stable. Each charge's spin was chosen at a k-point that splits degenerate levels, and in PBEsol unless another came close there or a triplet was run as above, so a higher one may be the true one. Only the nearest neighbours are listed, so longer bonds may be left out. HSE06 often makes so wide a gap too narrow, by a few tenths of an eV or, in the widest, by over 2 eV, so levels may lie further from one edge or both than is given, and one just inside the true gap may be missed. The edges' error also passes into the formation energies of charged states, and of those with a shallow or localised carrier.", "The remaining notes are on the crystal's structure and ground state.", "The crystal's relaxation began in space group P2_1/c with 28 atoms in the primitive cell, and ended within 0.03 Å of the higher symmetry of space group Cmce."]}, "run_times": {"this_property": ["Our DFT code, r²SCAN single point (28 atoms, 3×3×3 k-mesh): 22 s on 4 vCPUs (Intel Xeon).", "Our DFT code, r²SCAN single point (28 atoms, 90 k-points): 8 s on 16 vCPUs (AMD EPYC).", "Our DFT code, HSE06 single point with band energies (28 atoms, 20 k-points, bands at 3 k-points): 3.7 min on 16 vCPUs (AMD EPYC).", "Our DFT code, r²SCAN single point with band energies (28 atoms, 48 k-points, bands at 4 k-points): 14 s on 16 vCPUs (Intel Xeon).", "Our DFT code, r²SCAN DFPT Γ-point phonons, permittivity and Born charges with their ground state (28 atoms, 3×3×3 k-mesh, further k-points of its own for the field's response): 77 s on 16 vCPUs (AMD EPYC).", "pydefect, finite-size charge corrections, 14 runs: 2 to 4 s each on 4 vCPUs, summing to 46 s.", "Our DFT code, r²SCAN relaxation of a supercell's atoms, to compare its spins, 2 runs (84 atoms, 1 k-point): 2.4 min (4 steps) and 23 min (spin-polarised, 7 steps) on 4 vCPUs (Intel Xeon).", "Our DFT code, r²SCAN single point, 4 runs (84 atoms, 1 k-point): from 30 s to 2.3 min (spin-polarised) on 4 vCPUs (Intel Xeon), summing to 4.7 min.", "Its runs, timed or not, include those on the perfect crystal, and any on an element, but not those behind its hull of competing phases."]}}